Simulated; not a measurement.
{"fragment": "Al(C2H5)2(dmap)", "formula": "AlC9H22NO", "abbreviations": {"dmap": "1-dimethylamino-2-propoxide, C5H12NO"}, "face": "Ni₂Al₃(10-11)", "about": "Part of a network of reactions for the thermal atomic layer deposition of Ni2Al3 on itself. The slab was cut from the crystal at rev-vdW-DF2's lattice (a = 4.023, c = 4.895 Å), and is 8.5 Å thick, with its lowest 56% of atoms held and Al outermost. In rev-vdW-DF2 it had the lowest surface energy of 27 endings of 9 low-index faces that aren't polar, each in its smallest cell, at chemical potentials midway between those of the film's equilibria with its two neighbouring solids. In rev-vdW-DF2's tests of this slab with Cl, CO and an adatom, a finer k-mesh than the energies' moved an energy of adsorption by up to 0.01 eV (0.9%), a wider cell (where the site was the same) by 0.01 eV (0.9%), and more held layers by 0.04 eV (2.9%), where the percentages are of those energies' mean size.", "method": "Plane-wave PAW DFT. rev-vdW-DF2 made the structures and vibrations, from starts that learned potentials proposed, and r²SCAN+rVV10, optB88-vdW and RPBE are single points on those structures. optB88-vdW is close kin to rev-vdW-DF2, so their agreement shows little, and RPBE has no dispersion, so it binds large fragments too weakly. A star marks what is adsorbed. Each fragment is alone in its cell on a clean face, where a film that grows is crowded and rough. Energies are electronic, with no zero-point energy unless they say so. The slab is Al96Ni48, with its lowest 80 atoms held, in a cell of 1.93 nm² by 27.5 Å, with a dipole correction. Its k-mesh is 2×2 shifted for structures and 3×3 for energies, which are extrapolated from a Gaussian smearing of 0.2 eV. Each energy had a search for lower electronic states. rev-vdW-DF2's also tested for a magnet, and the other methods have spin only where it found one. Free molecules and solids were relaxed in rev-vdW-DF2 too, in cells and meshes of their own, and each method has one cutoff for them and the slab. Atoms count as bonded within 1.22 times the sum of their covalent radii plus 0.1 Å, and hollows of different stacking aren't told apart. Wavenumbers are with the slab held still, so by the reduced mass the stretch of a bond to one of its atoms is too low, by up to about half where that atom is much the lighter.", "search": "The learned potential PET-MAD relaxed 112 starts, which were made by docking it at random sites. It then tried 96 changes to the lowest. Another learned potential relaxed 144 more starts. DFT relaxed 5 of the proposed structures. Its state came from none of those searches' starts, but from a second search or a saddle's descent.", "known_errors": ["Against 9 binding energies of H, O and small molecules on Ru, Rh and Ir, derived from measurements, the mean absolute error was 0.33 eV (29% of the mean size) in rev-vdW-DF2, 0.49 (43%) in r²SCAN+rVV10, 0.33 (29%) in optB88-vdW and 0.29 (25%) in RPBE. In rev-vdW-DF2, all of them were too strong. RPBE's error is mostly that of NH₃ and two alkanes, which it binds too weakly or not at all. In rev-vdW-DF2, 7 differences between them of over 0.2 eV (0.61 on average) were 25% off, and 100% had the right sign. So rev-vdW-DF2 missed our pass mark (0.2 eV and 25%, with differences under 50% off and 85% right in sign). Trends between faces are barely tested. No measured case had a halogen, a precursor or a large ligand, or was on Mo or a compound.", "In all 26 whole reactions that were checked against tabulated enthalpies (of metal halides, carbonyls and RuO₄), all four methods put the way from the gaseous precursor to the film too far uphill, by a mean 1.6 to 1.9 eV a molecule (47% to 57% of the mean size). Their spread doesn't show this error, and how it's shared among the steps is unknown.", "A random 75 early fragments were searched again, about three times as hard and from another seed. In rev-vdW-DF2 that found a state over 0.1 eV lower (3% of a mean formation energy) in 6 of them, by at most 0.8 eV. The larger ones among them had had about 50 to 65 starts on PET-MAD, where later ones have 112."], "first_starts_that_became_something_else_on_PET-MAD": {"Al(C2H5)(dmap)* + C2H5*": 19, "Al(dmap)* + 2 C2H5*": 1}, "adsorption_energy_eV": {"reaction": "Al(C2H5)2(dmap)(g) → Al(C2H5)2(dmap)*", "rev-vdW-DF2": -1.96, "r²SCAN+rVV10": -2.06, "optB88-vdW": -2.06, "RPBE": -0.29, "range": "1.77 eV, 111% of their mean size (0.10 eV without RPBE)", "signs": "agree"}, "formation_energy_eV": {"reaction": "Al(solid) + 9 CH4(g) + H2O(g) + NH3(g) → Al(C2H5)2(dmap)* + 9.5 H2(g)", "rev-vdW-DF2": 3.84, "r²SCAN+rVV10": 4.52, "optB88-vdW": 3.4, "RPBE": 7.48, "range": "4.08 eV, 85% of their mean size (1.12 eV without RPBE)", "signs": "agree"}, "desorption": {"about": "Whole, by detailed balance with an ideal gas, assuming that every collision sticks with no barrier, on 15 sites a nm². It may react sooner. The adsorbate's atoms vibrate harmonically on a rigid slab, with imaginary modes and those under 50 cm⁻¹ raised to that, which understates the entropy of what is loosely bound.", "°C": [200, 300, 400], "rev-vdW-DF2_zero_point_change_on_adsorbing_eV": -0.01, "free_energy_of_adsorption_at_10_Pa_eV": {"rev-vdW-DF2": [-0.52, -0.23, 0.06], "r²SCAN+rVV10": [-0.61, -0.32, -0.03], "optB88-vdW": [-0.62, -0.33, -0.04]}, "log10_rate_constant_per_s": {"rev-vdW-DF2": [-1.8, 1.7, 4.2], "r²SCAN+rVV10": [-2.8, 0.9, 3.5], "optB88-vdW": [-2.9, 0.8, 3.4], "range": [1.1, 0.9, 0.8]}, "unbound_at_this_structure_or_too_weakly_bound_for_a_rate_in": ["RPBE"]}, "in_rev-vdW-DF2": {"bonded": "Al to 2 Al; O to 1 Al; N to 1 Al", "bonds_to_the_slab_Å": {"Al1–Al(s)": [2.77, 3.11], "O22–Al(s)": [1.87], "N26–Al(s)": [2.27]}, "own_bonds_Å": {"Al1–C2": 2.01, "C2–C5": 1.54, "Al1–C9": 2.01, "C9–C12": 1.53, "C16–C20": 1.52, "Al1–O22": 1.92, "C20–O22": 1.44, "C20–C23": 1.54, "C23–N26": 1.49, "N26–C27": 1.49, "N26–C31": 1.48}, "bader_charge_e": -0.67, "bader_charges_e": {"Al1": 1.94, "C2": -0.63, "C5": 0.03, "C9": -0.63, "C12": 0.03, "C16": 0.02, "C20": 0.47, "O22": -1.45, "C23": 0.28, "N26": -1.08, "C27": 0.28, "C31": 0.28}, "work_function_eV": {"clean": 3.88, "with_it": 3.34}, "largest_move_of_a_slab_atom_Å": 0.27, "wavenumbers_cm-1": "42 55 63 70 83 88 93 102 102 116 127 143 149 169 184 208 211 216 242 254 271 285 309 313 343 402 435 442 472 505 510 539 587 589 628 820 852 876 897 905 916 922 931 977 979 985 995 1039 1073 1090 1116 1142 1154 1157 1163 1208 1209 1214 1276 1297 1344 1344 1351 1359 1372 1383 1385 1388 1408 1414 1423 1423 1429 1429 1436 1438 1439 1443 1447 1448 2866 2868 2870 2884 2885 2895 2902 2907 2907 2921 2932 2942 2947 2970 2973 2978 2997 3000 3004 3010 3028 3028", "poses_and_their_eV_above_it_on_the_structures_mesh": [["Al to 2 Al; O to 1 Al; N to 1 Al", 0.0], ["O to 1 Al", 0.26], ["O to 1 Al", 0.32]], "structure_Å": "Al1 0.00 0.00 2.39; C2 -0.66 -1.60 3.40; H3 -1.50 -2.11 2.89; H4 -1.07 -1.25 4.37; C5 0.44 -2.64 3.67; H6 1.28 -2.20 4.24; H7 0.87 -3.01 2.72; H8 0.08 -3.51 4.23; C9 1.32 1.14 3.39; H10 0.94 1.20 4.43; H11 1.29 2.18 3.00; C12 2.76 0.63 3.41; H13 2.84 -0.38 3.85; H14 3.18 0.56 2.39; H15 3.44 1.29 3.98; C16 -1.98 2.08 4.14; H17 -1.47 1.30 4.72; H18 -2.78 2.50 4.76; H19 -1.26 2.87 3.90; C20 -2.57 1.50 2.86; H21 -3.12 2.31 2.33; O22 -1.52 1.09 1.96; C23 -3.53 0.33 3.12; H24 -3.07 -0.59 2.73; H25 -3.68 0.19 4.21; N26 -4.88 0.46 2.50; C27 -5.60 1.60 3.12; H28 -6.61 1.65 2.72; H29 -5.09 2.55 2.88; H30 -5.63 1.46 4.22; C31 -5.62 -0.77 2.86; H32 -5.64 -0.89 3.96; H33 -6.65 -0.72 2.47; H34 -5.12 -1.65 2.42; Al(s) -1.78 1.14 0.10; Al(s) 1.25 -0.91 0.09; Al(s) -4.85 0.67 0.23"}, "run_times": ["a search for a fragment's poses with the learned potential PET-MAD (178 atoms): 2,500 s on 16 vCPUs (Intel Xeon).", "relaxations with a learned potential, and not DFT (178 atoms): 49 s on one shared H100.", "rev-vdW-DF2 relaxation of a slab, 6 runs (144 to 178 atoms): 128 to 1,686 s each on 16 vCPUs (AMD EPYC, Intel Xeon).", "rev-vdW-DF2 single point on a slab, with a search for lower electronic states, 2 runs (144 atoms): 99 to 707 s each on 16 vCPUs (AMD EPYC, Intel Xeon).", "r²SCAN+rVV10 single point on a slab, with a search for lower electronic states, 2 runs (144 to 178 atoms): 380 to 417 s each on 16 vCPUs (AMD EPYC, Intel Xeon).", "optB88-vdW single point on a slab, with a search for lower electronic states, 2 runs (144 to 178 atoms): 102 to 139 s each on 16 vCPUs (AMD EPYC).", "RPBE single point on a slab, with a search for lower electronic states, 2 runs (144 to 178 atoms): 76 to 278 s each on 16 vCPUs (AMD EPYC, Intel Xeon).", "a run of the DFT code that needed more memory (178 atoms): 312 s on 16 vCPUs (AMD EPYC).", "rev-vdW-DF2 single point on a slab, with a search for lower electronic states (178 atoms): 364 s on 32 vCPUs (AMD EPYC).", "rev-vdW-DF2 force constants of an adsorbate by finite differences in the DFT code, 6 runs (178 atoms): 1,090 to 2,784 s each on 16 vCPUs (AMD EPYC, Intel Xeon)."]}